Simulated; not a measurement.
{"formula": "Ni2SnGe", "space_group": "Pbcm", "property": "plasma frequency and Fermi velocity", "method": {"name": "r²SCAN", "program": "The DFT code and BoltzTraP2 26.3.1", "known_error": "In our tests on 28 metals, its plasma frequencies missed the measured ones by 13% in the median and were mostly too high, most of all in the magnets Fe and FeSn, at 1.7 and 2.6 times the measured."}, "notes": ["The sums over the Fermi surface are at 300 K, without spin–orbit coupling. The plasma frequency is Drude's, unscreened. All electrons are taken to have one mean free path λ, which isn't calculated. Correlations that make electrons heavier are left out."], "caution": "Some of these results are doubtful; see the notes after them.", "structure": {"cell": {"a": 7.145, "b": 6.77, "c": 5.025}, "sites": [["Ni", "4c", 0.0915, 0.25, 0], ["Ni", "4c", 0.6591, 0.25, 0], ["Sn", "4d", 0.3754, 0.086, 0.25], ["Ge", "4d", 0.1253, 0.5534, 0.25]], "relaxed_in": "r²SCAN", "starting_structure": "a calculated one from the Alexandria database"}, "values": {"plasma_frequency_eV": 5.63, "rms_fermi_velocity_1e5_m_per_s": 6.21, "resistivity_times_mean_free_path_1e-16_ohm_m2": 11.0, "lowest_plasma_frequency_eV": 4.92, "highest_plasma_frequency_eV": 6.66, "resistivity_times_mean_free_path_along_best_axis_1e-16_ohm_m2": 8.46, "resistivity_times_mean_free_path_along_worst_axis_1e-16_ohm_m2": 13.3}, "ground_state": {"method": "r²SCAN", "program": "dft", "energy_above_hull_meV_per_atom": 16, "magnetic_order": "none"}, "notes_on_the_results": {"notes": ["The plasma frequency is 6.66 eV along b, 5.16 along a and 4.92 along c, with a root mean square of 5.63. On their own k-mesh, these sums have 0.48 states per eV and atom at the Fermi level.", "The resistivity times λ is 8.46 × 10⁻¹⁶ Ω m² along b, 12.4 along a and 13.3 along c, with a harmonic mean of 11.0.", "A check of the slopes at some points suggests that the interpolation makes the plasma frequency about 3% too low.", "The remaining notes are on the crystal's structure and ground state.", "The crystal's relaxation began in space group P2_1/c with 16 atoms in the primitive cell, and ended within 0.03 Å of the higher symmetry of space group Pbcm."]}, "run_times": {"this_property": ["r²SCAN single point with band energies, 35 runs (16 atoms, 200 k-points): from 16 s (bands at 93 k-points) to 1.8 min (bands at 587 k-points) on 16 vCPUs, summing to 30 min.", "BoltzTraP2, band interpolation and Boltzmann transport, 4 runs (16 atoms, 9 bands): from 5 s (249 irreducible k-points) to 19 s (1,763 irreducible k-points) on 4 vCPUs (AMD EPYC), summing to 38 s.", "BoltzTraP2, band interpolation and Boltzmann transport, 2 runs (16 atoms, 9 bands): 59 s (4,936 irreducible k-points) and 9.3 min (13,482 irreducible k-points) on 32 vCPUs (Intel Xeon).", "Together these used 13 vCPU-hours."]}}